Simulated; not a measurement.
{"formula": "CdGa4As4Se", "space_group": "R3m", "property": "lattice thermal conductivity", "of": {"temperature_K": 600}, "method": {"name": "the phonons' Boltzmann equation with three-phonon, four-phonon and isotope scattering, and wave-like tunnelling between branches, on forces from r²SCAN", "program": "The DFT code, phono3py 4.13 and FourPhonon 1.3, with our own scripts for the force constants", "known_error": "In our test of r²SCAN near 300 K on 44 crystals that are bonded in three dimensions, it lay typically 13% above single crystals' measured values and 50% above polycrystals', and one in ten was off by a factor of 2."}, "notes": ["The crystal is taken as perfectly ordered, and any mixing of its elements on one kind of site, as in a solid solution, would usually lower the conductivity, and greatly if their masses differ widely.", "The conductivity is a mean over directions, for the perfect lattice as it is at 0 K, whether or not that survives to this temperature.", "The force constants were fitted to the forces in 142 randomly displaced supercells, with Born charges found by perturbation theory with r²SCAN.", "The strongest bonds set the cubic forces' share, which says little of a loosely held atom.", "The carriers' medians are weighted by the heat that each mode carries, and that of the free path needn't be the product of the other two. These medians follow whichever modes still carry the heat, so more scattering can raise them.", "The carriers' speed along a direction is only its part that way, and the figures that name no direction are of the mean.", "Branches are counted from the lowest at each wavevector.", "The phonons' mesh has 867 wavevectors, and a listed mode's share of the heat is that of all its equivalent wavevectors together. The modes nearest Γ also stand for the longer waves that the mesh misses, so their shares, and those of the lowest frequencies, depend on the mesh. The four-phonon rates are sampled at random, so the lifetime and share of a mode that is scattered mostly that way can be far off.", "Tunnelling between branches is in the conductivity, and is left out of the shares of the heat and of the medians.", "The grains' walls are taken to scatter every phonon. The values by axis within one grain have the bulk crystal's tunnelling.", "An element's sites are numbered in the order in which the structure lists them.", "Wavevectors q are in the reciprocal axes of the conventional cell."], "structure": {"cell": {"a": 4.042, "c": 50.452}, "sites": [["Cd", "3a", 0, 0, 0], ["Ga", "3a", 0, 0, 0.1964], ["Ga", "3a", 0, 0, 0.4004], ["Ga", "3a", 0, 0, 0.5941], ["Ga", "3a", 0, 0, 0.7984], ["As", "3a", 0, 0, 0.0513], ["As", "3a", 0, 0, 0.2453], ["As", "3a", 0, 0, 0.4493], ["As", "3a", 0, 0, 0.8473], ["Se", "3a", 0, 0, 0.6422]], "relaxed_in": "r²SCAN", "starting_structure": "a calculated one from the Materials Project"}, "values": {"conductivity_W_per_m_K": 5.0, "conductivity_by_axis_W_per_m_K": {"a": 6.3, "b": 6.3, "c": 2.4}, "isotopically_pure_conductivity_W_per_m_K": 5.0, "conductivity_in_100_nm_grains_W_per_m_K": 3.6, "conductivity_by_axis_within_one_100_nm_grain_W_per_m_K": {"a": 4.6, "b": 4.6, "c": 1.4}, "frequency_below_which_heat_is_carried_in_100_nm_grains_cm-1": {"50%": 76, "90%": 142}, "percent_of_heat_by_the_lowest_three_branches_in_100_nm_grains": 20, "lattice_thermal_diffusivity_mm2_per_s": 2.9, "isochoric_heat_capacity_MJ_per_m3_K": 1.71, "heat_carriers": {"median_free_path_nm": 24, "median_speed_km_per_s": 2.1, "median_lifetime_ps": 11, "percent_of_heat_capacity_that_carries_half_the_heat": 2.9}, "heat_carriers_along_the_best_direction": {"median_speed_km_per_s": 1.6, "median_lifetime_ps": 10.0, "percent_of_heat_capacity_that_carries_half_the_heat": 2.2}, "heat_carriers_along_the_worst_direction": {"median_speed_km_per_s": 1.8, "median_lifetime_ps": 18, "percent_of_heat_capacity_that_carries_half_the_heat": 0.22}, "frequency_below_which_heat_is_carried_cm-1": {"50%": 67, "90%": 124}, "percent_of_heat_by_frequency_cm-1": {"0 to 20": 10, "20 to 40": 21, "40 to 60": 14, "60 to 80": 21, "80 to 100": 16, "100 to 120": 7, "120 to 140": 3, "140 to 160": 2, "160 to 180": 1, "over 180": 4}, "percent_of_heat_by_branch": {"1": 11, "2": 13, "3": 9, "4": 8, "5": 8, "6": 7, "7 to 30": 44}, "modes_that_carry_the_most_heat": [{"branch": 3, "at": "q = (1/17, 0, 0)", "equivalent_wavevectors": 6, "frequency_cm-1": 26, "speed_km_per_s": 4.3, "lifetime_ps": 69, "percent_of_heat": 5.2}, {"branch": 1, "at": "q = (1/17, 0, 0)", "equivalent_wavevectors": 6, "frequency_cm-1": 13, "speed_km_per_s": 2.5, "lifetime_ps": 120, "percent_of_heat": 3.1}, {"branch": 2, "at": "q = (1/17, 0, 0)", "equivalent_wavevectors": 6, "frequency_cm-1": 15, "speed_km_per_s": 2.6, "lifetime_ps": 100, "percent_of_heat": 2.8}, {"branch": 1, "at": "q = (0, 1/17, 1)", "equivalent_wavevectors": 6, "frequency_cm-1": 18, "speed_km_per_s": 1.9, "lifetime_ps": 98, "percent_of_heat": 1.6}, {"branch": 2, "at": "q = (1/17, 0, 1)", "equivalent_wavevectors": 6, "frequency_cm-1": 24, "speed_km_per_s": 2.3, "lifetime_ps": 62, "percent_of_heat": 1.4}, {"branch": 1, "at": "q = (1/17, 0, 1)", "equivalent_wavevectors": 6, "frequency_cm-1": 23, "speed_km_per_s": 2.4, "lifetime_ps": 50, "percent_of_heat": 1.3}, {"branch": 2, "at": "q = (0, 1/17, 1)", "equivalent_wavevectors": 6, "frequency_cm-1": 25, "speed_km_per_s": 2.4, "lifetime_ps": 51, "percent_of_heat": 1.3}, {"branch": 1, "at": "q = (0, 0, 1)", "equivalent_wavevectors": 2, "frequency_cm-1": 15, "speed_km_per_s": 2.1, "lifetime_ps": 120, "percent_of_heat": 1.1}], "heat_capacity_weighted_anharmonic_linewidth_percent_of_frequency": 2.0, "cubic_forces_at_classical_thermal_displacements_percent_of_harmonic": 24, "four_phonon_percent_of_heat_carrying_phonons_scattering": 23, "tunnelling_percent_of_conductivity": 4}, "ground_state": {"method": "r²SCAN", "program": "dft", "energy_above_hull_meV_per_atom": 24, "magnetic_order": "none"}, "notes_on_the_results": {"notes": ["The conductivity would be 37% higher without four-phonon scattering, and 3% lower in the relaxation-time approximation.", "Our own correction for the longest sound waves, which phono3py's mesh samples poorly, gives 8% of the conductivity.", "Tunnelling isn't calculated again for the mean values without four-phonon scattering, with one isotope of each element and in grains, but is held at 0.18 W/(m K).", "By the fitted force constants, the lowest optical mode at Γ is 35 cm⁻¹, moving the atoms mostly perpendicular to c, with 45% of its kinetic energy on Cd, 24% on Se, 16% on As and 16% on Ga; and the lowest mode of the waves that double the cell, at q = (0, 0, 3/2), is 21 cm⁻¹, moving the atoms mostly perpendicular to c, with 47% of its kinetic energy on As (15% on As4 and 13% on As2) and 45% on Ga (15% on Ga1 and 12% on Ga4). Under 40 cm⁻¹ the fit can be off by tens of cm⁻¹, and can hide a weak instability.", "A separate calculation of its harmonic spectrum, by frozen waves, found no imaginary mode at its own wavevectors.", "The remaining notes are on the crystal's structure and ground state.", "At its size, the gap in r²SCAN is typically 20 to 40% too narrow, by our tests, and can be under half the real one."]}, "run_times": {"this_property": ["Drawing of randomly displaced supercells: 2 s on 4 vCPUs (AMD EPYC).", "r²SCAN single point, 114 runs: from 24 s (30 atoms, 9 k-points) to 59 s (50 atoms, 4 k-points) on 4 vCPUs (AMD EPYC), summing to 73 min.", "r²SCAN single point, 32 runs: from 14 s (40 atoms, 8 k-points) to 61 s (50 atoms, 24 k-points) on 16 vCPUs (AMD EPYC), summing to 11 min.", "r²SCAN DFPT permittivity and Born charges with their ground state (10 atoms, 196 k-points, further k-points of its own for the field's response): 8.5 min on 4 vCPUs (Intel Xeon 6975P-C).", "phono3py and FourPhonon, phonon Boltzmann transport with three-phonon scattering and randomly sampled four-phonon processes, after a fit of force constants to given forces (10 atoms, 867 three-phonon q-points): 2.9 min on 16 vCPUs (AMD EPYC).", "Together these used 9.1 vCPU-hours."]}}